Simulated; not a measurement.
{"formula": "Na3Co2SbO6", "space_group": "C2/m", "property": "electronic permittivity and Born charges", "method": {"name": "HSE06 perturbation theory, with the ions held, on the structure from r²SCAN+U (U = 2.3 eV on Co), in its magnetic order", "program": "dft", "known_error": "In our tests of HSE06 on 15 magnetic insulators, beside four in which it gave no value or didn't finish, the electronic permittivity was typically 6% from the measured one, and no crystal's mean error was much over 10%, except in two compounds of Eu, whose values were 20 and 51% too high."}, "notes": ["The indices and the reflectance, at normal incidence, hold well below the gap and above the vibrations, and the polarisability is by Clausius and Mossotti's relation. A single permittivity is a mean over directions, and the single index and the reflectance follow from the mean electronic permittivity. The principal indices are listed lowest first, and the birefringence is their spread.", "Tensors have x along a and y in the plane of a and b, and a Born tensor is that of the atom at its site's listed position, with a row for each direction of the field. An element's sites are numbered in the structure's order.", "The structure's stability wasn't tested in HSE06.", "The values leave out spin–orbit coupling.", "The remaining notes are on the crystal's structure and ground state.", "In our tests on oxides, the gap in r²SCAN with a U missed measured ones by 0.5 eV on average, and was about as often too wide as too narrow.", "r²SCAN+U can choose the wrong magnetic order, or give one to a crystal that really has none."], "caution": "The crystal's structure or ground state is in some doubt; see the notes after the results.", "structure": {"cell": {"a": 5.376, "b": 9.295, "c": 5.617, "beta": 108.65}, "sites": [["Na", "2a", 0, 0, 0], ["Na", "4g", 0, 0.3261, 0], ["Co", "4h", 0, 0.1662, 0.5], ["Sb", "2d", 0, 0.5, 0.5], ["O", "4i", 0.2546, 0, 0.7052], ["O", "8j", 0.2259, 0.3426, 0.7061]], "relaxed_in": "r²SCAN+U (U = 2.3 eV on Co)", "starting_structure": "a calculated one from the Materials Project"}, "values": {"electronic_permittivity": 3.37, "refractive_index": 1.83, "principal_refractive_indices": [1.691, 1.902, 1.902], "birefringence": 0.211, "reflectance_below_the_gap": 0.087, "electronic_polarisability_Å3_per_formula_unit": 14.0, "electronic_permittivity_tensor": [[3.62, 0, 0], [0, 3.62, 0], [0, 0, 2.86]], "born_charges_e": [{"site": "Na1", "mean": 1.12, "tensor": [[1.08, 0, -0.04], [0, 0.89, 0], [-0.02, 0, 1.39]]}, {"site": "Na2", "mean": 1.12, "tensor": [[0.94, 0, 0.02], [0, 1.03, 0], [0.01, 0, 1.39]]}, {"site": "Co", "mean": 1.96, "tensor": [[2.34, 0, 0.01], [0, 2.36, 0], [0, 0, 1.18]]}, {"site": "Sb", "mean": 4.21, "tensor": [[4.85, 0, -0.01], [0, 4.85, 0], [0.01, 0, 2.92]]}, {"site": "O1", "mean": -1.91, "tensor": [[-2.25, 0, 0.1], [0, -1.91, 0], [0.14, 0, -1.57]]}, {"site": "O2", "mean": -1.92, "tensor": [[-2.0, 0.16, -0.05], [0.15, -2.18, 0.1], [-0.07, 0.13, -1.58]]}]}, "ground_state": {"method": "r²SCAN+U", "program": "dft", "energy_above_hull_meV_per_atom": 0, "magnetic_order": "ferromagnetic", "kind_of_order_is_decided_in_this_method": false}, "notes_on_the_results": {"notes": ["The remaining notes are on the crystal's structure and ground state.", "The magnetic order is undecided, since the lowest states are too close to rank with confidence.", "The gap depends on the order: in r²SCAN+U and on the same k-points, another state, with opposed spins and no net moment, has a gap that is 0.05 eV wider."]}, "run_times": {"this_property": ["HSE06 single point (12 atoms, 32 k-points, spin-polarised): 72 s on 16 vCPUs (AMD EPYC).", "HSE06 DFPT permittivity and Born charges with their ground state (12 atoms, 32 k-points, further k-points of its own for the field's response, spin-polarised): 4.5 min on 16 vCPUs (AMD EPYC).", "Together these used 91 vCPU-minutes."]}}